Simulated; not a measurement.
{"material": "amorphous Sn₂₉In₂₈Al₂₅Ga₁₈ oxide", "nominal_atomic_percent": {"Al": 9.45, "Ga": 6.81, "In": 10.59, "O": 62.19, "Sn": 10.96}, "how_its_cells_were_made": "The learned potential PET-MAD-S 1.6 cooled 6 melts of about 100 atoms (starting temperature 3500 to 3700 K) at 77 to 82 K/ps, with its pressure corrected to DFT's, to 45% of their starting temperature, and then to 300 K in a few ps. VASP, in r²SCAN+rVV10 without spin, then relaxed each glass's atoms and volume at 0 K. Springs kept the hot anions from pairing. So fast a quench leaves more disorder than a real glass has, and the composition may really crystallise or unmix.", "cell": "Number 2 of 6. One cell's values scatter about the glass's.", "atoms_in_the_cell": {"Al": 9, "Ga": 7, "In": 10, "O": 61, "Sn": 11}, "structure": {"method": "A learned potential's quench, last relaxed in r²SCAN+rVV10 by our DFT code.", "cubic_cell_side_angstrom": 10.657, "positions_angstrom": {"Al": [[10.64, 4.12, 8.19], [7.7, 6.04, 4.57], [2.0, 1.81, 2.94], [7.4, 9.15, 10.16], [3.37, 6.52, 0.6], [9.31, 8.72, 5.33], [9.05, 1.44, 9.51], [5.63, 7.27, 7.78], [0.34, 3.22, 0.49]], "Ga": [[8.73, 7.04, 7.52], [4.93, 9.66, 9.26], [8.85, 8.14, 2.22], [0.24, 0.01, 1.0], [4.62, 1.28, 3.95], [7.56, 2.89, 4.54], [1.89, 4.39, 5.61]], "In": [[5.84, 7.56, 1.9], [8.32, 5.08, 1.62], [1.9, 9.61, 5.1], [6.61, 9.89, 6.22], [4.45, 7.1, 4.85], [3.29, 4.58, 8.64], [10.34, 3.67, 3.79], [0.35, 6.67, 10.39], [0.34, 1.4, 6.37], [4.65, 4.3, 3.06]], "O": [[10.43, 1.58, 0.02], [10.05, 8.11, 3.75], [4.07, 8.25, 0.72], [5.84, 8.01, 6.17], [6.06, 10.19, 0.09], [3.65, 2.53, 2.99], [10.52, 10.24, 5.17], [9.51, 5.33, 7.63], [0.34, 0.99, 2.68], [2.39, 0.21, 1.14], [8.71, 7.0, 5.59], [6.39, 8.38, 8.98], [7.67, 1.6, 2.93], [7.67, 4.99, 10.26], [4.09, 8.29, 8.22], [4.56, 5.81, 7.35], [0.49, 9.25, 10.5], [9.2, 2.97, 8.55], [5.19, 0.29, 2.47], [7.09, 6.22, 7.77], [1.78, 6.26, 1.37], [7.55, 8.06, 0.85], [4.33, 6.13, 2.21], [1.85, 5.46, 7.28], [3.86, 3.02, 6.9], [1.97, 8.55, 3.12], [5.7, 2.9, 4.47], [7.24, 3.71, 6.32], [8.39, 4.5, 3.93], [5.99, 5.62, 4.75], [7.59, 6.84, 2.98], [7.61, 2.1, 10.55], [2.25, 0.47, 6.54], [3.57, 0.34, 9.2], [6.41, 4.13, 1.84], [2.86, 0.28, 3.73], [4.87, 8.57, 3.44], [8.78, 8.98, 7.08], [0.79, 5.41, 4.33], [0.7, 3.38, 6.76], [4.92, 2.26, 0.45], [2.7, 7.78, 5.68], [9.5, 7.56, 9.19], [9.22, 9.96, 1.91], [8.0, 9.79, 4.61], [4.99, 0.46, 5.53], [2.4, 2.83, 9.19], [9.9, 6.69, 1.58], [5.75, 0.15, 7.91], [3.59, 4.9, 4.93], [4.32, 5.18, 10.41], [8.6, 10.32, 9.7], [9.98, 3.85, 1.77], [0.34, 4.51, 9.9], [0.86, 8.6, 7.39], [5.92, 3.64, 8.59], [2.33, 6.68, 9.6], [10.19, 0.69, 8.12], [1.41, 2.74, 4.41], [1.85, 2.77, 1.3], [9.26, 2.06, 4.91]], "Sn": [[7.79, 4.36, 8.22], [10.2, 9.43, 8.68], [0.85, 6.9, 3.0], [5.95, 3.93, 10.55], [3.05, 1.71, 10.63], [2.4, 7.4, 7.66], [9.25, 0.43, 3.6], [5.28, 4.25, 6.16], [6.52, 1.13, 1.23], [3.53, 9.57, 2.25], [4.01, 1.05, 7.27]]}}, "density": {"method": "The volume that VASP's r²SCAN+rVV10 gave after the learned potential's quench.", "known_error": "It was 4% from the measured density (root mean square) in 45 oxide glasses and dense films.", "g_per_cm3": 5.71}, "thermal_conductivity": {"method": "Calculated by the harmonic theory of Allen and Feldman, in r²SCAN+rVV10 without spin, by our plane-wave PAW DFT code. That relaxed the cell's atoms again at its volume, to 0.003 eV/Å, and found its force constants by perturbation theory, at 500 eV and Γ. They were interpolated to 4×4×4 wavevectors, with the long-ranged forces of the Born charges. A mode's diffusivity sums its couplings to the others by the heat flux, and we gave that sum's delta function a Gaussian's standard deviation of 1.2 meV, which is four spacings of the lower half of the modes. The modes have Bose–Einstein statistics, and the structure is frozen at every temperature. Anharmonicity, the long free paths of sound waves, any electrons' heat and a film's interfaces are left out.", "known_error": "It usually reads low, and it failed its check on films. For about 55 bulk oxide glasses at room temperature, it gave a median 0.8 of the measured value, and 0.65 to 1.1 for eight in ten. About a quarter of those were measured as diffusivities, which we multiplied by our own heat capacities. For 19 oxide and nitride films the median was 0.8 too, but that range was 0.5 to 1.6, and it predicted the changes between one laboratory's films no better than assuming none. In–Zn and In–Ga–Zn oxides read 0.45 to 0.75, and no oxide of Hf or Zr could be checked. Other temperatures are nearly unchecked, and the cold values can be much lower still, as Si₃N₄'s was at 100 K.", "at_300_k_w_per_m_k": 0.803, "along_x_y_and_z_at_300_k_w_per_m_k": [0.78, 0.8, 0.83], "by_temperature_w_per_m_k": {"100 K": 0.41, "150 K": 0.561, "200 K": 0.67, "250 K": 0.748, "300 K": 0.803, "400 K": 0.873, "500 K": 0.911, "600 K": 0.935}}, "dielectric_response": {"method": "Perturbation theory in r²SCAN+rVV10 by our DFT code, on a shifted 2×2×2 mesh, with the ions' part from the harmonic modes at Γ. One soft mode can dominate that part in a cell.", "known_error": "These weren't themselves checked against measurements. In 356 oxide cells both constants were a median 2% above those of a method in VASP, whose static constant erred by about 25% against measured oxides. That one was 1.6 to 1.8 times too high for five of nine films with much La or Zr, and only 0.4 to 0.6 of the four highest measured constants, those of Nb₂O₅, SrTa₂O₆, LaLuO₃ and a bismuth borate.", "electronic_dielectric_constant": 3.84, "static_dielectric_constant": 13.7, "mean_born_charges_e": {"Al": 2.94, "Ga": 3.08, "In": 3.25, "O": -2.03, "Sn": 3.93}}, "run_times": ["r²SCAN+rVV10 relaxation, perturbation theory with a field and Allen–Feldman sums in our DFT code (98 atoms): 523 s on 16 vCPUs (AMD EPYC)."]}